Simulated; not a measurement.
{"film": "amorphous SiO₂ with one OH group to six Si", "gas": "H₂", "method": "Plane-wave PAW DFT in VASP 6.6.1, at Γ, in fixed periodic cells with one neutral molecule or atom of the gas. The learned potential PET-MAD-S 1.6, with D3, proposed the sites and paths, and chose the optimiser's steps. Any structure here was then relaxed on r²SCAN+rVV10's own forces, with a cutoff of 400 eV and VASP's standard PAW datasets for most non-metals. Those settings also gave the vibrations, and leave multiple bonds such as N₂'s about 1% too long. Energies are single points at those structures, with more accurate datasets and a cutoff of 600 eV, in r²SCAN+rVV10, rev-vdW-DF2, PBE0-D3(BJ) and r²SCAN. The last lacks long-range dispersion, and any of them may prefer another site or path than the first's. Spin is assumed to be absent. Energies have no zero-point or thermal term, unless they say so.", "cells": "The film is modelled by 5 periodic cells, with no surface, which were chosen from 12 for a low energy and a wide gap. Each was built from chosen groups, with no dangling bond, by Wooten, Winer and Weaire's bond switching on our own rough springs, at a chosen 2.15 g/cm³, so its chemistry is assumed, and a deposited film has more defects. The learned potential PET-MAD-S 1.6 then relaxed each, with or without a brief anneal, and kept whichever of 60 or more local disturbances lowered it, and r²SCAN+rVV10 relaxed it to zero stress. This case tried 5 of them, with their atoms relaxed again in VASP.", "check_against_measurements": "This case has no verdict of its own. r²SCAN+rVV10's medians, with zero-point energy, were compared with measurements by marks that were set beforehand. Plain, melt-quenched amorphous SiO₂ passes, against silica glass. For He, Ne, H₂, O₂, Ar and N₂ the barriers to diffusion are off by 0.11 eV (14%) on average, and the permeabilities, at 200 to 1,000 °C, by a factor of 5. With Kr too, the permeabilities' activation energies are off by 0.16 eV (19%). Ar's barriers are too high, and O₂'s and N₂'s too low. SiO₂ of ordinary density that was built by bond switching is too open: its permeabilities are about 30 times too high, and their activation energies just miss their mark of 25%. A looser set of four barriers to diffusion, whose real films may differ from these cells, is off by 44%, and misses its mark of 35%. He's in amorphous ZrSiO₄ is within 1%, and water's is too low by under 10% in SiO₂ and by about a quarter in porous SiCOH, but H₂'s in hydrogenated carbon is six times too high. Against membranes that probably have pores or defects, with no mark, the activation energies of He and H₂ in SiC:H are six to eight times too high, and in the most methylated SiCOH, He's is about 20% too high and CO₂'s a third of the measured one. So a deposited film may pass a gas far more easily than these cells do.", "known_errors": "These are of the barrier to permeation in r²SCAN+rVV10, with percentages of the values' mean size. A case's cells scatter by 0.42 eV (37%) on average, as a standard deviation, so a median of five is itself rough. In cells of 22 films, nearly all of light elements, eight k-points or single points in a second code (our DFT code) each moved it by under 0.01 eV (under 1%) on average. Relaxing at the final settings moved it by 0.02 eV (1%), mostly through one cell that fell by a fifth. In the learned potential, eight copies of the cell with one molecule lowered it by 0.04 eV (3%) on average, and by up to 0.12 eV, in the 20 that converged. A harder search from another seed gave the same value, to 0.03 eV, in 24 of 28 cells, a lower one in two, a higher one in one, and no path in one. ", "film_alone": {"atoms_in_a_cell": {"Si": 36, "O": 75, "H": 6}, "density_g_per_cm3": 2.19, "median_gap_at_Γ_eV": {"r²SCAN+rVV10": 6.13, "rev-vdW-DF2": 5.36, "PBE0-D3(BJ)": 8.2, "r²SCAN": 6.26}}, "definitions": "A cell's path is the lowest that was found on which the gas can go on without end, in any one direction, through the periodic film. A window is a narrow place between two voids, and a top is a maximum of the energy along a path. The barrier to permeation is the highest top's energy minus the free gas's, and is negative where the whole path lies below that. The barrier to diffusion is that top's energy minus the cell's lowest site's, for a gas that has come to equilibrium among the sites. The gas has to stay whole, with no new covalent bond, though it may bind to a metal's ion, and H₂O, NH₃, HF and H₂ to any cation. Nothing here includes pinholes, cracks, grain boundaries, pores wider than a cell or transport after a reaction, any of which can carry far more in a real film. The potential searched the windows, dropping any hop in which the gas reacts, and it alone shows that a path joins up. DFT converged those of its tops that could be the highest, and their rivals, and then relaxed to both sides of the highest. A ring is a loop of the film's bonds at that top. The gas is followed in straight lines from the top to the minima on both sides, and may cross the smallest ring well before or after the top, which counts only if that ring is still whole. A larger ring is also named if one was found around the gas at the top. A top's lowest vibration is taken for the one along the path, and is left out. The gas's vibrations are harmonic, with the film held. One whose force constant is negative or under 0.05 eV/Å² is listed as soft, and is raised to that wherever it's used. The film's strain energy is that of its atoms as they stand, with the gas taken away, minus the relaxed film's. Two of the film's atoms count as bonded up to 0.33 Å beyond their covalent radii's sum, but not a metal to a metal, Si or Ge, nor two cations that only share an edge. A bond is listed as broken or made only if their distance also changes by more than 0.5 Å.", "cells_with_a_value": 5, "median_barrier_to_permeation_eV": {"r²SCAN+rVV10": 0.3, "rev-vdW-DF2": 0.38, "PBE0-D3(BJ)": 0.29, "r²SCAN": 0.39}, "methods_with_dispersion_agree_on_that": {"on_the_sign": true, "spread_eV": 0.09, "as_a_percent_of_r²SCAN+rVV10's": 30}, "median_barrier_to_diffusion_eV": {"r²SCAN+rVV10": 0.44, "rev-vdW-DF2": 0.52, "PBE0-D3(BJ)": 0.45, "r²SCAN": 0.45}, "r²SCAN+rVV10's_medians_with_the_gas's_zero-point_energy_eV": {"permeation": 0.43, "diffusion": 0.52}, "rough_permeability": {"about": "By transition-state theory at each cell's highest top alone: (kT/h) × (q_top/q_gas) × exp(−E/kT) × L²/(3V) ÷ RT. E is the barrier to permeation with no zero-point energy, L the path's repeat and V the cell's volume. q_top is the partition function of the gas's vibrations there, less the lowest, and q_gas the free ideal gas's in a unit volume, both from the bottoms of their wells. Every method takes r²SCAN+rVV10's vibrations. For a dilute gas, the flux through a film is this times the difference in pressure, divided by the thickness. It leaves out other paths and tops, tunnelling, the film's own motion and any change in the film on heating. It's therefore uncertain by a power of ten at best, and by many where the barrier is high, the film is cold or the cells differ.", "median_log10_of_mol_per_m_s_Pa": {"25 °C": {"r²SCAN+rVV10": -20.0, "rev-vdW-DF2": -21.4, "PBE0-D3(BJ)": -19.8, "r²SCAN": -21.5}, "200 °C": {"r²SCAN+rVV10": -17.5, "rev-vdW-DF2": -18.4, "PBE0-D3(BJ)": -17.4, "r²SCAN": -18.5}, "400 °C": {"r²SCAN+rVV10": -16.2, "rev-vdW-DF2": -16.9, "PBE0-D3(BJ)": -16.2, "r²SCAN": -16.9}}, "r²SCAN+rVV10's_in_each_cell": {"25 °C": [-22.4, -15.0, -21.7, -17.7, -20.0], "200 °C": [-19.0, -14.1, -18.5, -15.7, -17.5], "400 °C": [-17.3, -13.7, -16.8, -14.7, -16.2]}}, "by_cell": {"cell 1": {"search": "The potential tried 74 windows and relaxed 51 hops among 36 sites, in 28,677 force calls. The path repeats after 11.8 Å. DFT was run at 2 of its 5 tops, and at 7 of rival paths.", "highest_top": {"energy_above_the_free_gas_eV": {"r²SCAN+rVV10": 0.44, "rev-vdW-DF2": 0.49, "PBE0-D3(BJ)": 0.46, "r²SCAN": 0.55}, "r²SCAN+rVV10": {"it_is": "a converged saddle", "zero-point_energy_above_the_free_gas's_eV": 0.13, "gas's_wavenumbers_per_cm": [340, 420, 580, 740, 4470], "gas's_bonds_Å": [0.737], "nearest_contacts_Å": "H···H 2.04, H···O 2.37, H···O 2.39, H···O 2.41, H···O 2.45, H···O 2.57", "gas's_Bader_charge": 0.01, "from_its_centre_to_the_untouched_film's_nearest_atom_Å": 1.98, "film's_largest_move_Å": "O 0.25", "film's_strain_energy_eV": 0.12, "film's_bonds_changed": "none", "gas's_atoms_from_its_centre_Å": "H 0.35 -0.09 -0.04; H -0.35 0.09 0.04", "film's_atoms_within_4_Å_of_that_centre": "H 0.96 1.76 -0.63; O -0.64 -0.22 -2.31; O -0.02 -2.07 1.27; O -0.63 0.25 2.39; O 1.13 1.66 -1.58; O 1.00 2.10 1.14; Si -0.27 1.80 2.13; Si -0.07 1.27 -2.57; O -1.58 -2.34 -0.84; Si -0.23 -1.29 2.67; Si -1.79 -1.32 -2.08; Si -0.64 -3.14 0.22; O -1.55 2.54 1.49; O -3.07 -0.37 -1.70; O -1.22 2.45 -2.49; O 1.19 -1.32 3.43; O 1.17 -2.62 -2.74"}}, "barrier_to_diffusion_eV": {"r²SCAN+rVV10": 0.56, "rev-vdW-DF2": 0.61, "PBE0-D3(BJ)": 0.59, "r²SCAN": 0.58}, "the_step_across_that_top_in_r²SCAN+rVV10": {"gas's_move_Å": 5.7, "film's_largest_move_Å": 0.2, "smallest_ring_found_that_the_gas_passes_through": "Si₇O₇", "larger_ring_found_around_the_gas_at_the_top": "Si₉O₉", "top_above_the_minima_on_its_two_sides,_at_the_relaxations'_settings_eV": [0.49, 0.55]}}, "cell 2": {"search": "The potential tried 71 windows and relaxed 40 hops among 46 sites, in 15,825 force calls. The path repeats after 11.9 Å. DFT was run at 5 of its 5 tops, and at 0 of rival paths.", "highest_top": {"energy_above_the_free_gas_eV": {"r²SCAN+rVV10": 0.06, "rev-vdW-DF2": 0.11, "PBE0-D3(BJ)": 0.04, "r²SCAN": 0.15}, "r²SCAN+rVV10": {"it_is": "a converged saddle", "zero-point_energy_above_the_free_gas's_eV": 0.09, "gas's_wavenumbers_per_cm": [220, 290, 350, 550, 4400], "gas's_bonds_Å": [0.743], "nearest_contacts_Å": "H···O 2.40, H···O 2.52, H···O 2.62, H···O 2.66, H···O 2.90, H···H 3.04", "gas's_Bader_charge": 0.01, "from_its_centre_to_the_untouched_film's_nearest_atom_Å": 2.43, "film's_largest_move_Å": "O 0.14", "film's_strain_energy_eV": 0.04, "film's_bonds_changed": "none", "gas's_atoms_from_its_centre_Å": "H -0.17 -0.09 -0.32; H 0.17 0.09 0.32", "film's_atoms_within_4_Å_of_that_centre": "O 1.34 -0.32 -2.16; O -2.26 1.06 0.76; O 2.33 -1.44 0.04; O -0.66 0.08 2.69; H -1.87 2.42 -0.57; O 1.07 -1.80 2.32; Si -1.87 1.09 2.35; Si 2.51 -1.24 -1.55; Si -0.43 -1.52 2.84; Si 1.85 -2.53 1.12; O -1.47 -2.36 1.94; O -0.15 1.76 -2.94; Si 1.31 1.06 -3.00; Si -3.46 0.18 0.07; O -3.20 0.24 -1.51; O -3.41 -1.37 0.52; O 0.92 -3.65 0.43; O -1.88 3.03 -1.32; Si -2.58 -2.72 0.83; O -1.88 -3.36 -0.52; O 2.41 2.05 -2.33; Si -0.62 3.19 -2.30"}}, "barrier_to_diffusion_eV": {"r²SCAN+rVV10": 0.19, "rev-vdW-DF2": 0.25, "PBE0-D3(BJ)": 0.2, "r²SCAN": 0.2}, "the_step_across_that_top_in_r²SCAN+rVV10": {"gas's_move_Å": 4.7, "film's_largest_move_Å": 0.1, "smallest_ring_found_that_the_gas_passes_through": "Si₁₀O₁₀", "larger_ring_found_around_the_gas_at_the_top": "Si₁₂O₁₂", "top_above_the_minima_on_its_two_sides,_at_the_relaxations'_settings_eV": [0.18, 0.1]}}, "cell 3": {"search": "The potential tried 74 windows and relaxed 52 hops among 43 sites, in 29,730 force calls. The path repeats after 16.5 Å. DFT was run at 3 of its 10 tops, and at 4 of rival paths.", "highest_top": {"energy_above_the_free_gas_eV": {"r²SCAN+rVV10": 0.42, "rev-vdW-DF2": 0.48, "PBE0-D3(BJ)": 0.4, "r²SCAN": 0.52}, "r²SCAN+rVV10": {"zero-point_energy_above_the_free_gas's_eV": 0.13, "gas's_wavenumbers_per_cm": [410, 490, 550, 640, 4430], "gas's_bonds_Å": [0.74], "nearest_contacts_Å": "H···H 2.01, H···O 2.30, H···O 2.38, H···O 2.51, H···O 2.54, H···O 2.62", "gas's_Bader_charge": 0.01, "from_its_centre_to_the_untouched_film's_nearest_atom_Å": 1.65, "film's_largest_move_Å": "O 0.83", "film's_strain_energy_eV": 0.2, "film's_bonds_changed": "none", "gas's_atoms_from_its_centre_Å": "H 0.11 -0.03 0.35; H -0.11 0.03 -0.35", "film's_atoms_within_4_Å_of_that_centre": "H 0.02 2.03 -0.21; O -0.15 -2.04 1.43; O 1.40 -1.99 -0.64; O 0.88 2.33 -0.50; O -2.43 -0.20 -0.80; O -1.83 1.49 1.23; Si 2.24 1.50 -0.27; O 2.47 0.28 -1.32; O 2.39 0.94 1.26; Si -2.77 0.24 0.72; Si 0.50 -2.92 0.28; Si 2.38 -1.27 -1.70; O -2.52 -0.98 1.75; Si -1.33 -1.82 2.50; O -1.32 -1.82 -2.52; Si -2.51 -0.76 -2.32; O -0.65 -3.59 -0.64; Si -1.67 2.32 2.63; O -0.66 -1.06 3.74; O -0.63 1.55 3.59; O 1.79 -1.54 -3.21"}}, "barrier_to_diffusion_eV": {"r²SCAN+rVV10": 0.55, "rev-vdW-DF2": 0.61, "PBE0-D3(BJ)": 0.54, "r²SCAN": 0.56}, "the_step_across_that_top_in_r²SCAN+rVV10": {"gas's_move_Å": 5.0, "film's_largest_move_Å": 0.6, "smallest_ring_found_that_the_gas_passes_through": "Si₁₀O₁₀", "top_above_the_minima_on_its_two_sides,_at_the_relaxations'_settings_eV": [0.06, 0.55]}}, "cell 4": {"search": "The potential tried 72 windows and relaxed 37 hops among 34 sites, in 18,764 force calls. The path repeats after 11.6 Å. DFT was run at 2 of its 5 tops, and at 0 of rival paths.", "highest_top": {"energy_above_the_free_gas_eV": {"r²SCAN+rVV10": 0.23, "rev-vdW-DF2": 0.29, "PBE0-D3(BJ)": 0.19, "r²SCAN": 0.32}, "r²SCAN+rVV10": {"it_is": "a converged saddle", "zero-point_energy_above_the_free_gas's_eV": 0.09, "gas's_wavenumbers_per_cm": ["soft", 240, 380, 600, 4450], "gas's_bonds_Å": [0.74], "nearest_contacts_Å": "H···O 2.25, H···O 2.28, H···O 2.48, H···O 2.98, H···O 3.00, H···Si 3.12", "gas's_Bader_charge": 0.0, "from_its_centre_to_the_untouched_film's_nearest_atom_Å": 2.32, "film's_largest_move_Å": "O 0.23", "film's_strain_energy_eV": 0.08, "film's_bonds_changed": "none", "gas's_atoms_from_its_centre_Å": "H -0.17 0.24 -0.22; H 0.17 -0.24 0.22", "film's_atoms_within_4_Å_of_that_centre": "O 0.54 0.08 -2.39; O -0.51 1.50 1.88; O -0.25 -2.10 1.43; O 2.87 -0.63 -1.30; O 1.84 -2.69 -0.07; O -2.88 1.52 -0.09; O -2.12 -0.56 2.49; Si 2.15 0.06 -2.55; Si -1.77 -2.04 1.98; Si -0.74 0.25 -3.33; H -3.33 0.71 -0.38; Si -1.68 0.94 2.83; Si 0.61 -3.28 0.77; Si 0.65 2.53 2.27; O -1.91 -0.74 -2.82; O 1.10 3.34 0.95; O 1.92 1.68 2.78; O -2.81 -2.39 0.84; Si 3.21 -1.99 -0.52"}}, "barrier_to_diffusion_eV": {"r²SCAN+rVV10": 0.36, "rev-vdW-DF2": 0.43, "PBE0-D3(BJ)": 0.34, "r²SCAN": 0.36}, "the_step_across_that_top_in_r²SCAN+rVV10": {"gas's_move_Å": 2.8, "film's_largest_move_Å": 0.3, "smallest_ring_found_that_the_gas_passes_through": "Si₉O₉", "larger_ring_found_around_the_gas_at_the_top": "Si₁₁O₁₁", "top_above_the_minima_on_its_two_sides,_at_the_relaxations'_settings_eV": [0.23, 0.13]}}, "cell 5": {"search": "The potential tried 72 windows and relaxed 42 hops among 34 sites, in 22,054 force calls. The path repeats after 12.0 Å. DFT was run at 2 of its 6 tops, and at 3 of rival paths.", "highest_top": {"energy_above_the_free_gas_eV": {"r²SCAN+rVV10": 0.3, "rev-vdW-DF2": 0.38, "PBE0-D3(BJ)": 0.29, "r²SCAN": 0.39}, "r²SCAN+rVV10": {"it_is": "a converged saddle", "zero-point_energy_above_the_free_gas's_eV": 0.13, "gas's_wavenumbers_per_cm": [390, 490, 560, 670, 4440], "gas's_bonds_Å": [0.74], "nearest_contacts_Å": "H···H 2.06, H···O 2.33, H···O 2.46, H···O 2.58, H···O 2.59, H···O 2.59", "gas's_Bader_charge": 0.01, "from_its_centre_to_the_untouched_film's_nearest_atom_Å": 1.75, "film's_largest_move_Å": "O 0.49", "film's_strain_energy_eV": 0.11, "film's_bonds_changed": "none", "gas's_atoms_from_its_centre_Å": "H 0.27 0.23 0.10; H -0.27 -0.23 -0.10", "film's_atoms_within_4_Å_of_that_centre": "H 1.08 0.18 -1.79; O 1.02 1.14 -1.91; O -1.03 -1.04 2.10; O 1.47 -1.77 1.23; O -2.13 1.14 1.06; O 1.06 -2.08 -1.35; Si -1.34 0.53 2.32; O -1.68 1.65 -1.50; O 0.10 1.25 2.53; Si -1.88 2.32 -0.02; Si 0.30 -1.93 2.35; Si -0.34 1.83 -2.43; O -0.55 3.10 0.43; Si 1.96 -2.59 -0.07; O 1.98 2.81 1.52; Si 1.05 2.50 2.80; H -0.24 3.93 0.04"}}, "barrier_to_diffusion_eV": {"r²SCAN+rVV10": 0.44, "rev-vdW-DF2": 0.52, "PBE0-D3(BJ)": 0.45, "r²SCAN": 0.45}, "the_step_across_that_top_in_r²SCAN+rVV10": {"gas's_move_Å": 5.0, "film's_largest_move_Å": 0.1, "smallest_ring_found_that_the_gas_passes_through": "Si₉O₉", "top_above_the_minima_on_its_two_sides,_at_the_relaxations'_settings_eV": [0.27, 0.42]}}}, "run_times": ["r²SCAN+rVV10 relaxation and vibrations of the free gas, in VASP (2 atoms): 198 s on 16 vCPUs (AMD EPYC).", "single points in r²SCAN+rVV10, then rev-vdW-DF2, then r²SCAN, then PBE0-D3(BJ), in VASP, 16 runs (2 to 119 atoms): 162 to 1,892 s each on 16 vCPUs (AMD EPYC, Intel Xeon).", "r²SCAN+rVV10 relaxation of the film alone, in VASP, 7 runs (117 atoms): 204 to 563 s each on 16 vCPUs (AMD EPYC, Intel Xeon).", "the search for sites and paths with the learned potential PET-MAD-S 1.6, 5 runs (119 atoms): 2,462 to 5,093 s each on 16 vCPUs (AMD EPYC, Intel Xeon).", "r²SCAN+rVV10 relaxation of the gas at a site, in VASP, 20 runs (119 atoms): 153 to 544 s each on 16 vCPUs (AMD EPYC, Intel Xeon).", "r²SCAN+rVV10 search for the saddle at a top, in VASP, 28 runs (119 atoms): 280 to 1,048 s each on 16 vCPUs (AMD EPYC, Intel Xeon).", "r²SCAN+rVV10 relaxations from both sides of the highest top, in VASP, 5 runs (119 atoms): 938 to 1,866 s each on 16 vCPUs (AMD EPYC, Intel Xeon).", "single points in r²SCAN+rVV10, in VASP, 10 runs (117 atoms): 227 to 510 s each on 16 vCPUs (AMD EPYC, Intel Xeon).", "r²SCAN+rVV10 vibrations of the gas in the held film, in VASP, 10 runs (119 atoms): 478 to 988 s each on 16 vCPUs (AMD EPYC, Intel Xeon)."]}